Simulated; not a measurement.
{"film": "amorphous In–Ga–Zn oxide (In:Ga:Zn = 3:2:1)", "defect": "one H in an oxygen vacancy", "series": "Single H atoms in oxygen vacancies in amorphous In–Ga–Zn oxide (In:Ga:Zn = 3:2:1), from site to site", "method": "Plane-wave PAW DFT in our DFT code, at the one k-point (¼, ¼, ¼) and at the film's own fixed lattice. r²SCAN found the structures, with the middle of a smooth cutoff at 330 eV in the searches and then at 540 eV. HSE06, DD-PBE0 and HISS are single points at those structures, at 510 eV. DD-PBE0 has 1/ε∞ = 0.267 of exact exchange, by the film's calculated ε∞, and HISS is a double range-separated hybrid. An even number of electrons was relaxed without spin, and then tested for a lower magnetic state in r²SCAN, but in the hybrids only at saddles with a narrow gap. \"HSE06, relaxed\" is no single point, but has each structure converged again in HSE06. At each charge DFT relaxed starting structures about the site, and for a full shell that stayed there a learned potential proposed more. The lowest form at the site was taken, which needn't be the lowest in the cell. Where hops were searched, it then settled, step by step, into any lower minimum that it reaches with its electrons kept, either over less than 0.2 eV or, if that minimum is no hop away, by a way no higher than its lowest hop. Values are for the settled form unless they say otherwise. Only forms with the H on metal were searched, and a hydroxyl beside trapped electrons may lie lower. Further electrons count as the defect's if a metal within 4.2 Å of the H has a good share of them, so their trap may be a new bond beside it. Some starts at −1 moved metals or an O by 1 to 3 Å to make room for one, and how fast such a form arises is unknown. The learned potential followed up only the first round of those starts, and only where that gave a new or lower form. A formation energy has the Fermi level at the conduction edge, counts O from ½O₂ and H from ½H₂ at rest, and has Kumagai and Oba's correction for a charge's images. A level (q/q′) is the Fermi level at which those charges tie. Levels are counted from the same method's conduction edge in the perfect cell, with its atoms at rest, so a negative one is in the gap and a positive one in the band. That edge is at Γ, from a 2×2×2 mesh. Electrons that spread over more than a quarter of the atoms are the band's, and give no value. Atoms' shares and charges, lengths and harmonic wavenumbers are r²SCAN's. A free energy adds the ideal gas and three modes for each atom that comes or goes, and no other change in the film's vibrations or edges. To see whether the glass itself had relaxed, each full shell's form was undone, with any missing O put back in the best of up to 25 holes. A form one hop away wasn't, and may include such a gain. It's the end of one of the lowest few hops, and others may end lower. In, Ga and Zn count as bonded to O within 2.65, 2.35 and 2.5 Å, and to H within 2.45, 2.2 and 2.25. A bond to O is broken or made if it passes that by 0.15 Å on both sides. Coordinates are in Å from the O, the vacant site, the H or the middle of two H.", "film's_making": "The film is modelled by 8 cubic, periodic and stoichiometric cells of 174 atoms, with no surface and no hydrogen of their own. A learned potential cooled each from a melt, at 10 K/ps from 1,900 to 700 K, at no pressure. r²SCAN relaxed the cells to zero pressure, though a cube keeps a shear stress of about 1 GPa, and aged them: it put a vacancy (neutral, and +2) or a proton at each O, or a hydride beside each metal atom, relaxed, undid that and relaxed again, and kept any form that was over 0.04 eV lower with no O–O or metal–metal bond. A wider search can still find lower ones. A sputtered or ALD film isn't made so, and its structure may differ.", "known_errors": "At 34 sites r²SCAN's search was repeated with twice the effort and another seed. Of their 60 forms, 49 kept their energy within 0.05 eV. Seven came out lower, by up to 0.4 eV (about 30% of r²SCAN's gap), and four higher, by up to 0.75. Forms in five compositions were relaxed again in cells eight times as large, in r²SCAN at the lower cutoff and with no new search. Some bare vacancies then gave their electrons to the band, and fell by 0.4 to 1.5 eV (30% of r²SCAN's gap or more), so the small cell can hold forms that a film wouldn't. They were all three neutral ones whose filled level lay within 0.3 eV of the conduction edge, three of 13 from there to 0.7, and seven of nine at +1 within 0.6, but none of 13 deeper forms. With electrons kept at the defect, 39 levels moved by 0.05 eV (root mean square; 4% of that gap), and 81 formation energies by 0.06, but 20 others, in which more than five atoms move over 0.5 Å, by 0.18 (15%). At the same structures, 16 r²SCAN levels differed in VASP by 0.04 eV, and 40 formation energies by 0.07 (root mean squares; 3 and 5% of the gap). From each method's conduction edge, 29 levels lay on average 0.57 eV higher in r²SCAN than in the RPA with G₀W₀'s edge, and 0.40 higher in HSE06 (19 and 14% of G₀W₀'s gap). DD-PBE0's and HISS's differed from the RPA's by 2 and 5% of it (root mean squares), though their gaps are 17% wider. Those tests were made before starts that rearrange the film were added at −1. With about twice the starts, that form's energy then stayed within 0.05 eV at 11 of 16 sites, fell at two, by up to 0.7 eV (about half of r²SCAN's gap), and rose at three, by up to 0.5. In cells eight times as large, 20 forms with two electrons trapped beside one H were relaxed again too. Five of the nine whose filled level lay over r²SCAN's conduction edge or within 0.3 eV of it gave them to the band, but none of 11 deeper ones. With their electrons kept, their levels moved by 0.05 eV (root mean square; 3% of r²SCAN's gap). ", "lab_check": "We found no measured thermodynamic level or formation energy of this defect in an amorphous film, so those and their trends with composition are unchecked. In crystalline ZnO, r²SCAN makes H on an O site a shallow donor, as is observed. Five of hydrogen's harmonic wavenumbers in crystalline ZnO and In₂O₃ were 5.3% from measured ones in r²SCAN (root mean square, with the stretches' anharmonicity taken out), which just misses our bar of 5%. This defect's two were 8% low and 5% high. HSE06's gap of amorphous InGaZnO₄ is 21% under measured ones, and DD-PBE0's and HISS's are 8 to 9% over.", "cell": {"atoms": "In36 Ga24 Zn12 O102", "side_Å": 12.99, "film's_density_g/cm³": 6.15}, "site": "cell 3, site 129 (InGaZn2), an O that was chosen at random, apart from its cell's others", "that_O_in_the_perfect_film": {"its_metals_(and_how_many_O_each_has)": "Ga at 1.83 Å (4 O), Zn at 1.94 Å (4 O), Zn at 2.14 Å (4 O), In at 2.29 Å (6 O)", "Bader_charge_e": -1.28, "electron's_potential_energy_over_the_mean_at_O_eV": -0.24, "atoms_within_3.5_Å_xyz": "O 0.00 0.00 0.00; Ga 1.19 -1.38 0.11; Zn 0.47 1.17 -1.47; Zn -2.08 -0.01 -0.48; In 0.93 1.18 1.73; O 0.10 -2.27 1.34; O -1.35 0.22 -2.30; O 1.16 2.41 -0.02; O 2.62 -0.42 1.12; O -2.27 1.85 0.11; O 0.52 -0.37 3.09; Ga -0.99 -1.47 2.73; O 2.27 -2.23 -1.06; O -0.73 2.39 2.31"}, "cell's_gap_eV": {"r²SCAN": 1.45, "HSE06": 2.5, "DD-PBE0": 3.36, "HISS": 3.44, "HSE06, relaxed": 2.59}, "calculated_static_permittivity_in_the_correction": 14.0, "charges": [{"charge": "+1", "starting_structures": "28", "hydrogen_is": "H on metal", "hydrogen": [{"nearest_O_Å": 2.534, "its_metals": "Ga at 1.60 Å (3 O), Zn at 1.62 Å (3 O)", "Bader_charge_e": -0.42}], "from_the_chosen_site_Å": 0.81, "film's_change": {"furthest_move": "Ga by 1.11 Å", "move_over_0.5_Å": "1 Ga, 1 Zn and 1 O", "bonds_broken": "1 In–O, 1 Ga–O and 1 Zn–O", "bonds_made": "1 Ga–O and 1 Zn–O"}, "atoms_within_3.5_Å_xyz": "H 0.00 0.00 0.00; Ga 0.13 -1.58 -0.18; Zn 0.92 1.07 -0.81; O -1.96 0.02 -1.60; O -0.89 -2.01 1.29; O 0.73 2.36 0.67; In 0.59 1.23 2.49; O 1.84 -2.15 -0.55; Zn -2.97 0.05 -0.01; O 2.25 -0.13 1.96; O -0.38 -2.32 -1.92; O 0.44 1.62 -2.56; O 2.91 1.23 -0.63; O -2.76 1.80 0.76; O -0.09 -0.52 3.40", "H's_wavenumbers_cm⁻¹": [1971, 1115, 506], "formation_energy_eV": {"r²SCAN": 2.75, "HSE06": 2.73, "DD-PBE0": 3.11, "HISS": 3.24, "HSE06, relaxed": 2.78}, "of_which_the_images'_correction_in_r²SCAN_eV": 0.1, "a_lower_form_one_hop_away": {"hop": "from H on metal to a hydroxyl", "barrier_in_r²SCAN_eV": 0.44, "formation_energy_eV": {"r²SCAN": 2.49, "HSE06": 2.39, "DD-PBE0": 2.78, "HISS": 2.98, "HSE06, relaxed": 2.45}}, "to_add_for_a_free_energy_eV": {"for its O, against 0.2 bar of O₂": {"100 °C": -0.4}, "for its H, against 0.05 bar of H₂": {"100 °C": 0.34}, "note": "Those two gases can't be in equilibrium together. In H₂, water sets a far lower potential for O, which wasn't calculated."}}, {"charge": "0", "starting_structures": "6, of which 4 gave electrons to the conduction band", "hydrogen_is": "H on metal", "hydrogen": [{"nearest_O_Å": 2.428, "its_metals": "Ga at 1.64 Å (4 O), Zn at 1.68 Å (3 O)", "Bader_charge_e": -0.48}], "trapped_electrons": {"of_the_highest_filled_level": "Ga with 3 O has 24% (and gains 0.46 e), Zn with 3 O has 18% (and gains 0.24 e)", "closest_of_those_metals": "Ga–Zn at 2.55 Å, against 3.09 in the perfect film"}, "from_the_chosen_site_Å": 1.32, "film's_change": {"furthest_move": "Ga by 0.85 Å", "move_over_0.5_Å": "1 Ga and 1 O", "bonds_broken": "2 In–O and 1 Ga–O", "bonds_made": "2 In–O and 1 Zn–O"}, "trapped_electrons'_Kohn–Sham_level_eV": {"r²SCAN": -0.78, "HSE06": -1.48, "DD-PBE0": -2.31, "HISS": -2.26, "HSE06, relaxed": -1.45}, "formation_energy_eV": {"r²SCAN": 4.32, "HSE06": 4.26, "DD-PBE0": 4.29, "HISS": 4.53, "HSE06, relaxed": 4.27}}, {"charge": "−1", "starting_structures": "74, of which 44 gave electrons to the conduction band, 4 trapped their charge elsewhere in the film and 5 went to another place or bonding", "hydrogen_is": "H on metal", "hydrogen": [{"nearest_O_Å": 2.452, "its_metals": "Ga at 1.62 Å (4 O), Zn at 1.66 Å (3 O)", "Bader_charge_e": -0.48}], "trapped_electrons": {"of_the_highest_filled_level": "Ga with 3 O has 23% (and gains 0.73 e), Zn with 3 O has 20% (and gains 0.41 e)", "closest_of_those_metals": "Ga–Zn at 2.33 Å, against 3.09 in the perfect film"}, "from_the_chosen_site_Å": 1.4, "film's_change": {"furthest_move": "Ga by 0.84 Å", "move_over_0.5_Å": "2 Ga and 1 O", "bonds_broken": "2 In–O and 1 Ga–O", "bonds_made": "2 In–O"}, "atoms_within_3.5_Å_xyz": "H 0.00 0.00 0.00; Ga -0.04 -0.74 1.44; Zn -1.14 0.46 -1.12; O 1.63 -1.78 0.44; O -1.15 2.30 -0.46; O -1.43 0.24 2.21; O 1.45 0.01 2.33; O -0.05 0.57 -2.74; Ga 2.55 -0.79 -0.93; O -1.07 -2.39 1.28; O -2.69 -0.61 -0.96; In 2.23 1.61 1.22; Zn -1.53 2.09 1.56; Zn 1.92 1.15 -2.07; O 0.50 2.80 1.72; Zn -2.79 -2.08 0.23", "H's_wavenumbers_cm⁻¹": [1947, 1018, 566], "trapped_electrons'_Kohn–Sham_level_eV": {"r²SCAN": -0.28, "HSE06": -0.87, "DD-PBE0": -1.66, "HISS": -1.45, "HSE06, relaxed": -0.96}, "formation_energy_eV": {"r²SCAN": 4.24, "HSE06": 3.92, "DD-PBE0": 3.58, "HISS": 3.78, "HSE06, relaxed": 3.88}, "of_which_the_images'_correction_in_r²SCAN_eV": 0.08, "to_add_for_a_free_energy_eV": {"for its O, against 0.2 bar of O₂": {"100 °C": -0.4}, "for its H, against 0.05 bar of H₂": {"100 °C": 0.33}, "note": "Those two gases can't be in equilibrium together. In H₂, water sets a far lower potential for O, which wasn't calculated."}}], "level_(+1/−1)_from_the_conduction_edge_eV": {"r²SCAN": 0.74, "HSE06": 0.6, "DD-PBE0": 0.23, "HISS": 0.27, "HSE06, relaxed": 0.55}, "that_level_with_the_lower_forms_one_hop_away_eV": {"r²SCAN": 0.87, "HSE06": 0.76, "DD-PBE0": 0.4, "HISS": 0.4, "HSE06, relaxed": 0.72}, "stable_charge_at_the_conduction_edge,_before_any_hop": {"r²SCAN": "+1", "HSE06": "+1", "DD-PBE0": "+1", "HISS": "+1", "HSE06, relaxed": "+1"}, "those_methods_agree_on_it": true, "formation_energy_of_this_site's_vacancy_with_no_H,_before_any_settling_elsewhere,_by_charge_eV": {"+2": {"r²SCAN": 2.97, "HSE06": 3.13, "DD-PBE0": 3.92, "HISS": 4.24, "HSE06, relaxed": 3.21}, "0": {"r²SCAN": 3.02, "HSE06": 2.81, "DD-PBE0": 2.85, "HISS": 3.11, "HSE06, relaxed": 2.81}}, "energy_of_filling_it_from_H₂,_for_each_H,_with_electrons_at_the_conduction_edge_eV": {"from charge 0 to +1": {"r²SCAN": -0.27, "HSE06": -0.08, "DD-PBE0": 0.26, "HISS": 0.13, "HSE06, relaxed": -0.03}, "from charge +2 to +1": {"r²SCAN": -0.22, "HSE06": -0.4, "DD-PBE0": -0.8, "HISS": -1.0, "HSE06, relaxed": -0.42}}, "notes": ["At charge +1, the film doesn't go back once the defect is undone, but in r²SCAN stays 0.19 eV over where it began.", "At charge 0, the program warns of unconfirmed_state in r²SCAN, HSE06, DD-PBE0, HISS and relaxed HSE06.", "At charge −1, in r²SCAN, the highest filled level lies over the conduction edge or within 0.3 eV of it, so in a larger cell the band may take its electrons."], "note_on_the_runs": "A run of rough relaxations has up to four, with the time of all and the steps of the longest.", "run_times": ["rough r²SCAN relaxations of a search, in our DFT code, 13 runs (174 atoms): 66 to 452 s each on 8 vCPUs (AMD EPYC).", "relaxations with a learned potential, and not DFT, 2 runs (174 atoms): 7 s each on one shared H100.", "rough r²SCAN relaxations of a search, in our DFT code, 32 runs (174 atoms): 134 to 2,468 s each on 4 vCPUs (AMD EPYC, Intel Xeon).", "r²SCAN relaxation and single point, in our DFT code, 5 runs (174 atoms): 171 to 1,454 s each on 8 vCPUs (AMD EPYC, Intel Xeon).", "single points in HSE06, DD-PBE0, HISS, with the search for lower states, in our DFT code, 3 runs (174 atoms): 46 to 181 s each on one H100.", "HSE06 relaxation and single point, in our DFT code, 3 runs (174 atoms): 25 to 66 s each on one H100.", "r²SCAN force constants by finite differences, in our DFT code, 3 runs (174 atoms): 171 to 251 s each on 8 vCPUs (AMD EPYC).", "the molecule O₂ in each method, in our DFT code (2 atoms): 291 s on 8 vCPUs (AMD EPYC).", "the molecule H₂ in each method, in our DFT code (2 atoms): 179 s on 8 vCPUs (AMD EPYC).", "single points in HSE06, DD-PBE0, HISS, with the search for lower states, in our DFT code (174 atoms): 47 s on one H200.", "HSE06 relaxation and single point, in our DFT code (174 atoms): 20 s on one H200.", "single points in r²SCAN, HSE06, DD-PBE0, HISS, with the search for lower states, in our DFT code (174 atoms): 126 s on one H200.", "single points in HSE06, with the search for lower states, in our DFT code (174 atoms): 36 s on one H200."]}